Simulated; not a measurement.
{"formula": "KMo3O9", "space_group": "C2/m", "property": "magnetic ground state among collinear orders", "method": {"name": "r²SCAN+U (U = 2.7 eV on Mo)", "program": "dft", "known_error": "On oxides and halides with a U in our tests, it told rightly whether a magnet has a net moment or is an antiferromagnet in 158 of 184, missed measured ordered moments by 0.3 μB on average, and gave an order to 10 of 11 that really have none. Its competing phases and elements may have used any of our builds. Put on one zero, their energies agreed within 0.13 meV per atom in nine of ten, but about one magnetic run in fifty ended in another state."}, "notes": ["The moments are spins alone, and a site's is that within a sphere whose radius is about 0.4 of its atom's shortest bond.", "A label such as Mo2 counts that element's sites, in the structure's order."], "caution": "Some of these results are doubtful; see the notes after them.", "structure": {"cell": {"a": 14.634, "b": 7.666, "c": 6.409, "beta": 92.4}, "sites": [["K", "4i", 0.1909, 0, 0.8391], ["Mo", "4i", 0.3768, 0, 0.3616], ["Mo", "8j", 0.0604, 0.2399, 0.2665], ["O", "4g", 0, 0.2442, 0], ["O", "4i", 0.0374, 0, 0.2942], ["O", "4i", 0.2763, 0, 0.4856], ["O", "4i", 0.3481, 0, 0.102], ["O", "4i", 0.4609, 0, 0.6943], ["O", "8j", 0.0826, 0.2634, 0.5861], ["O", "8j", 0.1702, 0.2348, 0.1993]], "relaxed_in": "r²SCAN+U (U = 2.7 eV on Mo)", "starting_structure": "a measured one from the Crystallography Open Database"}, "values": {"magnetic_order": "antiferromagnetic", "kind_of_order_is_decided_in_this_method": true, "net_moment_μB_per_formula_unit": 0.0, "site_moments_μB": {"Mo2": [0.18, -0.18], "O2": [0.08, -0.08], "O7": [0.04, -0.04]}, "list_of_orders": [{"order": "the ground state's order (spins opposed in all of the Mo2–Mo2 pairs at 3.54 Å, none at 3.68 Å, all at 3.77 Å, none at 3.99 Å and all at 6.20 Å)", "energy_meV_per_magnetic_atom": -25}, {"order": "spins opposed in none of the Mo2–Mo2 pairs at 3.54 Å, all at 3.68 Å, none at 3.77 Å, all at 3.99 Å and all at 6.20 Å", "energy_meV_per_magnetic_atom": -23}, {"order": "no moments", "energy_meV_per_magnetic_atom": 0}, {"order": "spins opposed in none of the Mo2–Mo2 pairs at 3.54 Å, none at 3.68 Å, none at 3.77 Å, none at 3.99 Å and all at 6.20 Å", "energy_meV_per_magnetic_atom": 80}]}, "ground_state": {"method": "r²SCAN+U", "program": "dft", "energy_above_hull_meV_per_atom": 20}, "notes_on_the_results": {"notes": ["By their coarse meshes of k-points, the list's energies can be several meV off.", "Spins are opposed in all of the Mo2–Mo2 pairs at 3.54 Å and in none at 3.68 Å. The spins form alternating (001) layers, 3.0 to 3.4 Å apart. The pairs that O bridges at over 140° are Mo–O–Mo at 3.68 Å (156°) and 3.99 Å (157°), all parallel; and Mo–O–Mo at 3.78 Å (178°), all opposed.", "This is the lowest state found from five collinear starts. The list's distances and energies, per magnetic atom, are from rougher runs with fewer k-points, on the structure relaxed from parallel spins. With the two compared states relaxed and with the full k-points, this state lies 26 meV per magnetic atom below the state without moments. In the list, the state at +80 is a metal. The atoms that count as magnetic here are 2/3 of the Mo.", "A run that starts from free atoms' orbitals, with high parallel spins, ends instead in a metal. That lies 14 meV per atom above the lowest state that a search of the orbitals finds, with both on a starting guess that a learned potential had relaxed and DFT hadn't.", "Where a spin is spread over several atoms, as here, the gap in r²SCAN+U was mostly from a tenth to nearly all of HSE06's in our tests."]}}